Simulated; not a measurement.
{"fragment": "NH", "formula": "HN", "covered_by": "NH*, 10 in the cell, or 9.8 a nm²", "face": "Ru(0001)", "about": "Part of a network of reactions for the thermal atomic layer deposition of Ru on itself. The slab was cut from the crystal at rev-vdW-DF2's lattice (a = 2.711, c = 4.276 Å), and is 6.4 Å thick, with its lowest 50% of atoms held. In rev-vdW-DF2's tests of this slab with Cl, CO and an adatom, a finer k-mesh than the energies' moved an energy of adsorption by up to 0.01 eV (0.5%), a wider cell (where the site was the same) by 0.01 eV (0.6%), and more held layers by 0.07 eV (3.3%), where the percentages are of those energies' mean size.", "method": "Plane-wave PAW DFT in our DFT code. rev-vdW-DF2 made the structures and vibrations, from starts that learned potentials proposed, and r²SCAN+rVV10, optB88-vdW and RPBE are single points on those structures. optB88-vdW is close kin to rev-vdW-DF2, so their agreement shows little. RPBE has no dispersion, so it binds large fragments too weakly, to the slab and to each other. A star marks what is adsorbed. Energies are electronic, with no zero-point energy unless they say so. PET-MAD ran with D3 dispersion. The slab is Ru64, with its lowest 32 atoms held, in a cell of 1.02 nm² by 22.5 Å, with a dipole correction. Its k-mesh is 2×2 shifted for structures and 3×3 shifted for energies, which are extrapolated from a Gaussian smearing of 0.2 eV. Each energy had a search for lower electronic states. rev-vdW-DF2's also tested for a magnet, and the other methods have spin only where it found one. In a bond or a structure the slab's atoms are marked (s) and the layer's (l), and z is from the slab's highest atom under the layer alone. Atoms count as bonded within 1.22 times the sum of their covalent radii plus 0.1 Å, and hollows of different stacking aren't told apart. Wavenumbers are with the slab held still, so by the reduced mass the stretch of a bond to one of its atoms is too low, by up to about half where that atom is much the lighter. The layer is held still too, so the stretch of a heavy atom's bond to one of its light atoms can be several times too low. The layer's copies are spectators, and whatever the equation names is added to them. Every structure has that same count, which stay whole on the slab but are arranged anew, and its energy is taken against the layer alone, as its own search arranged it, which needn't be the lowest way. What is added can squeeze the spectators into the rest of a small cell, which can cost more than on a wide face at this coverage. Only a metal atom that is added, bare or in a complex, may bond to spectators, and not if one of its ligands is their like. Any other bond to one counts as another species, and so as another step. Whether such a layer would form, or last at a process's temperature, isn't tested here.", "the_layer_alone_in_rev-vdW-DF2": {"copies_by_their_bonds": {"N to 3 Ru": 10}}, "known_errors": ["Against 9 binding energies of H, O and small molecules on Ru, Rh and Ir, derived from measurements, the mean absolute error was 0.33 eV (29% of the mean size) in rev-vdW-DF2, 0.49 (43%) in r²SCAN+rVV10, 0.33 (29%) in optB88-vdW and 0.29 (25%) in RPBE. In rev-vdW-DF2, all of them were too strong. RPBE's error is mostly that of NH₃ and two alkanes, which it binds too weakly or not at all. In rev-vdW-DF2, 7 differences between them of over 0.2 eV (0.61 on average) were 25% off, and 100% had the right sign. So rev-vdW-DF2 missed our pass mark (0.2 eV and 25%, with differences under 50% off and 85% right in sign). Trends between faces are barely tested. No measured case had a halogen, a precursor or a large ligand, or was on Mo or a compound.", "That check is of clean faces. Among spectators only two values were checked, water's binding among O on Ru and CO's barrier to burning among O on Rh (with 0.44 of a layer, against the measured 0.5), and the mean absolute error was 0.18 eV (20% of the mean size) in rev-vdW-DF2, 0.33 (37%) in r²SCAN+rVV10, 0.18 (21%) in optB88-vdW and 0.27 (30%) in RPBE. These are too few for a pass.", "A lower arrangement may exist. A fragment that is no step's reactant has seldom had such a start.", "Of 161 random states and tops on covered faces, a search twice as long from another seed found one lower by over 0.1 eV for 29 (18%), by 1.12 eV at most, and only a higher one for 25. It found one for 1 of the 2 that had none.", "In 14 random cases with no spin in the narrower cells, VASP's r²SCAN+rVV10 gave the saddles' heights over their two ends within 0.008 eV of this program's on average (1.0% of their mean size), and 0.04 eV at worst."], "search": "The learned potential PET-MAD relaxed 56 starts, and then 32 changes to the lowest. Some were set aside, as a spectator broke up (3 starts); two spectators came within bonding distance (2 starts); it bonded to a spectator (1 start). Another learned potential relaxed the lowest again. DFT relaxed 3 of the proposed structures.", "reaction": "NH3(g) → NH* + H2(g)", "its_energy_eV": {"covered": {"rev-vdW-DF2": 0.26, "r²SCAN+rVV10": 0.22, "optB88-vdW": 0.33, "RPBE": 1.01, "range": "0.79 eV, 174% of their mean size (0.11 eV without RPBE)", "signs": "agree"}, "clean": {"rev-vdW-DF2": -0.81, "r²SCAN+rVV10": -0.86, "optB88-vdW": -0.8, "RPBE": -0.26}}, "rise_from_the_clean_face_eV": {"rev-vdW-DF2": 1.08, "r²SCAN+rVV10": 1.07, "optB88-vdW": 1.13, "RPBE": 1.27, "range": "0.20 eV, 18% of their mean size (0.06 eV without RPBE)", "signs": "agree"}, "in_rev-vdW-DF2": {"bonded": "N to 3 Ru", "bonded_on_the_clean_face": "N to 3 Ru", "bonds_to_the_slab_Å": {"N1–Ru(s)": [1.98, 1.99, 1.99]}, "own_bonds_Å": {"N1–H2": 1.03}, "bader_charge_e": -0.62, "bader_charges_e": {"N1": -0.96, "H2": 0.34}, "work_function_eV": {"the_layer_alone": 2.71, "with_it": 2.48}, "wavenumbers_cm-1": "488 494 595 748 755 3303", "to_the_nearest_spectators_Å": ["N1–N(l) 2.69", "N1–N(l) 2.71", "N1–N(l) 2.73"], "structure_Å": "N1 0.00 0.00 1.12; H2 0.01 -0.01 2.15; Ru(s) -1.32 -0.82 -0.12; Ru(s) 1.35 -0.75 -0.13; Ru(s) -0.03 1.55 -0.12; N(l) -1.26 -2.37 1.13; N(l) 2.71 0.00 1.11; N(l) -1.43 2.33 1.10"}, "run_times": ["a search for a fragment's layers with the learned potential PET-MAD (104 atoms): 1,012 s on 16 vCPUs (AMD EPYC).", "anneals by molecular dynamics, and relaxations with a learned potential, and not DFT (84 atoms): 112 s on one shared H100.", "relaxations with a learned potential, and not DFT, 2 runs (84 to 86 atoms): 1 s each on one shared H100.", "rev-vdW-DF2 relaxation of a slab in our DFT code, 8 runs (84 to 86 atoms): 34 to 69 s each on 16 vCPUs (AMD EPYC).", "rev-vdW-DF2 single point on a slab in our DFT code, with a search for lower electronic states, 3 runs (84 to 86 atoms): 15 to 245 s each on 16 vCPUs (AMD EPYC).", "a search for a fragment's poses with the learned potential PET-MAD (66 atoms): 71 s on 16 vCPUs (AMD EPYC).", "a search for a fragment's poses among spectators with the learned potential PET-MAD (86 atoms): 141 s on 16 vCPUs (AMD EPYC).", "r²SCAN+rVV10 single point on a slab in our DFT code, with a search for lower electronic states, 2 runs (84 to 86 atoms): 100 to 114 s each on 16 vCPUs (AMD EPYC).", "optB88-vdW single point on a slab in our DFT code, with a search for lower electronic states, 2 runs (84 to 86 atoms): 36 s each on 16 vCPUs (AMD EPYC).", "RPBE single point on a slab in our DFT code, with a search for lower electronic states, 2 runs (84 to 86 atoms): 28 to 31 s each on 16 vCPUs (AMD EPYC).", "rev-vdW-DF2 force constants of an adsorbate by finite differences in our DFT code (86 atoms): 118 s on 16 vCPUs (AMD EPYC)."]}